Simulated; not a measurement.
{"formula": "Co3Rh", "space_group": "Pmm2", "property": "Bader charges", "method": {"name": "r²SCAN, with Bader's analysis of the density", "program": "our DFT code", "known_error": "In our tests on over 100 crystals, our DFT code's and VASP's mean charges of an element differed by 0.01 e in the median, and by about 0.3 e at most, in perchlorates, where our DFT code's match a calculation with all the electrons."}, "notes": ["Sites are numbered by element in the order of the structure's list, and are given only where an element's atoms differ by 0.05 e or more.", "A Bader charge is not an oxidation state: in a salt it's usually smaller, and in an alloy it also counts how the atoms share the space.", "Our own script averages the atoms' charges, and gives any maximum of the density on a bond between two like atoms of a non-metal or metalloid to those atoms.", "Electrons between the atoms, as in an electride, count as an atom's unless the density has a maximum there.", "The remaining notes are on the crystal's structure and ground state.", "r²SCAN puts the magnetic metals Cr, Fe and Co too low in energy beside many of their compounds, so one that has been made can seem unstable, most of all where that element is among its competing phases.", "r²SCAN can give a metal moments that are too large, or that the real one lacks, and can choose the wrong order."], "caution": "The crystal's structure or ground state is in some doubt; see the notes after the results.", "values": {"mean_charges_e": {"Co": 0.16, "Rh": -0.49}, "charges_of_unlike_sites_e": {"Co1": 0.19, "Co2": 0.18, "Co3": 0.12}, "mean_basin_volumes_Å3": {"Co": 10.8, "Rh": 14.8}}, "structure": {"cell": {"a": 2.685, "b": 4.073, "c": 4.311}, "sites": [["Co", "1a", 0, 0, 0], ["Co", "1b", 0, 0.5, 0.3636], ["Co", "1c", 0.5, 0, 0.4723], ["Rh", "1d", 0.5, 0.5, 0.8586]], "relaxed_in": "r²SCAN", "starting_structure": "a calculated one from the Alexandria database"}, "ground_state": {"method": "r²SCAN", "program": "our DFT code", "energy_above_hull_meV_per_atom": 45, "magnetic_order": "ferromagnetic"}, "notes_on_the_results": {"notes": ["The remaining notes are on the crystal's structure and ground state.", "Another structure of this formula, one built by analogy with a form of RhIr₃, in space group Pm-3m, lies 27 meV per atom below the crystal.", "The ground state leaves out spin–orbit coupling, which is strong on Rh, and can change or remove the moments, and with them the order and any gap."]}, "run_times": {"this_property": ["Our DFT code, r²SCAN single point with Bader charges (4 atoms, 4,356 k-points, spin-polarised): 79 s on 16 vCPUs (Intel Xeon)."]}}